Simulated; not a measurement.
{"material": "amorphous SiO₂/largely crystalline HfO₂ with an oxide layer of 50% Be and 50% Nb, at 10.9×10¹⁴ cations/cm²", "family": "thinner and thicker dipole layers between amorphous silica and largely crystalline hafnia", "design": {"dopant": "Nb", "codopant": "Be", "share": 50, "cations": 12}, "added_cations_1e14_per_cm2": {"Be": 5.44, "Nb": 5.44}, "method": "Learned potentials made this structure. NEP89 quenched the two films, and PET-MAD relaxed them, and then, with every mass set to 25 u, melted the middle of the stack at 5000 K, held it at 3200 K for 4.5 ps, cooled it to 1400 K in 9 ps and then to 100 K, and relaxed it. r²SCAN at 500 eV (PAW, Γ point, dipole correction) then relaxed it for up to 12 steps, towards 0.12 eV/Å. Atoms tagged 0 stayed where the potentials put them, and those tagged 2 moved as one body. The undoped stacks' and crystalline oxides' values were calculated beforehand in the DFT code, with the same PAW files. A threshold shift is the vacuum step of a blank, which is the same stack with a layer of HfO₂, less this stack's. The blank's layer has as many cations as this one. What HSE06 adds to the blank is taken from a blank with eight. No cell was tested for whether bonds still join the silica to the hafnia.", "check_against_measurements": "At this dose the method failed its check. With La, Al and Y, mean shifts from the blank were 0.37 V off, where predicting no shift gives 0.29, though the three came out in the measured order. From the stack with no layer, which wasn't the check's zero, they were 0.20 V off. The measured values were interpolated or scaled from other doses, and the other elements and quantities are unchecked at this one. No measured shift was compared for Be. No measured shift was compared for Nb.", "limits": "There is no silicon channel, gate metal or fixed charge, and the layer was put at the interface by hand. The potentials have no explicit long-range electrostatics. PET-MAD's energies favour large dipoles more than r²SCAN's do, so it probably exaggerates differences between layers. The slab's free faces can set its gap. The melt's height is fixed by an assumed volume for each oxide, which the added thickness mostly repeats.", "note": "This is one small glass. Its step scatters from glass to glass by 0.6 to 1.2 V, depending on the layer, so only the mean of many is a prediction. A state's shares are as the DFT code divides it among the atoms, and another division would give other shares.", "zero_of_the_shifts": "The blank only adds HfO₂ to HfO₂, which should shift nothing, yet its vacuum step lies 0.41 ± 0.05 V from that of the stack with no layer, for an unknown cause. So the zero of these shifts is unsure by about that much, and those from the blank were mostly more negative than the measured ones. This layer's mean shift is negative from the blank and positive from the stack with no layer, so the calculation doesn't show which way it moves a threshold.", "threshold_shift_of_all_cells_V": {"mean": -0.128, "standard_error": 0.07, "cells": 126, "mean_from_the_stack_with_no_layer": 0.292}, "r2SCAN": {"vacuum_step_hafnia_less_silica_eV": -1.763, "slab_gap_eV": 3.597, "highest_filled_state_shares": {"O": 0.94, "Si": 0.04, "Hf": 0.0, "Be": 0.01, "Nb": 0.01}, "lowest_empty_state_shares": {"O": 0.34, "Si": 0.0, "Hf": 0.1, "Be": 0.0, "Nb": 0.56}, "threshold_shift_V": 0.311, "largest_force_left_eV_per_angstrom": 0.101, "dopants": {"Be": {"effective_coordination_number": 2.94, "oxygen_bond_angstrom": 1.538, "share_of_its_oxygens_on_Si": 0.41, "share_of_its_oxygens_on_Hf": 0.18}, "Nb": {"effective_coordination_number": 4.31, "oxygen_bond_angstrom": 1.888, "share_of_its_oxygens_on_Si": 0.28, "share_of_its_oxygens_on_Hf": 0.36}}, "Si_O_Si_bridges": 40, "oxygens_on_one_Si": 16, "O_O_bonds": 0}, "structure_from_the_learned_potentials": {"cell_angstrom": [10.5, 10.5, 30.0], "elements": "O Si O Si O O Si Si O Si O Si O O O O Si O O O O Si Si O O O Si O O O O O Si O O O O Si O O O O Si O O Si Si Si O O O Si O O Si O O O O O O Si Si O O O O O Si Si Si Si O O O O O Hf O Hf O Hf O O O O Hf O O O Hf O O O Hf Hf O O O O O Hf O O O Hf O O O O O Hf Hf Hf Hf Hf Hf O O Hf O O O O Hf Hf O Hf O O Hf O Hf O O O O Hf Hf Hf O O O O O Be O O Be Be O O O O O O O Nb O O O O Nb Nb O O Nb Be O O O Nb O Nb Be O Be", "tags": "110001111000001110101000011001101010100010010100000011001001111111111100121211121111221212211211111221221222122112122122212212122222111122121211111111111111111111111111111111111", "positions_angstrom": [[6.789, 0.106, 13.374], [6.432, 8.341, 17.049], [5.775, 4.204, 5.651], [0.482, 7.724, 6.294], [7.397, 4.171, 7.661], [2.985, 3.407, 10.001], [5.69, 0.929, 9.995], [2.804, 8.48, 12.561], [1.524, 5.249, 13.432], [7.151, 4.893, 6.214], [1.87, 5.605, 8.529], [2.647, 4.184, 8.54], [4.549, 8.046, 6.552], [10.038, 4.964, 7.526], [6.654, 2.218, 9.614], [7.364, 5.342, 10.371], [6.431, 6.567, 9.9], [0.224, 9.252, 5.75], [7.592, 7.721, 9.856], [6.677, 8.81, 7.665], [8.203, 1.922, 12.127], [1.114, 0.074, 6.202], [10.056, 5.0, 5.894], [2.691, 8.866, 8.455], [0.391, 0.531, 7.571], [2.667, 1.559, 12.147], [3.646, 2.729, 11.38], [0.072, 7.45, 7.87], [1.223, 1.496, 5.421], [10.064, 6.006, 9.976], [0.359, 2.306, 11.645], [8.544, 4.627, 5.39], [3.025, 9.872, 9.693], [0.797, 4.043, 5.414], [4.953, 1.716, 11.226], [3.434, 2.932, 5.705], [6.774, 10.195, 9.967], [5.918, 7.465, 7.183], [4.088, 4.281, 7.804], [10.306, 6.548, 5.412], [9.244, 5.57, 12.339], [8.363, 1.619, 7.756], [0.286, 5.98, 8.55], [9.152, 3.636, 10.337], [2.669, 10.062, 6.256], [9.28, 3.892, 15.894], [9.507, 0.617, 8.378], [7.537, 9.067, 9.01], [5.611, 6.534, 8.475], [2.092, 7.518, 6.242], [8.942, 9.605, 8.483], [4.738, 3.371, 6.608], [7.443, 8.123, 18.34], [9.612, 1.089, 9.918], [7.131, 2.637, 8.145], [1.788, 3.089, 7.668], [3.861, 7.374, 13.041], [5.706, 2.26, 7.378], [6.842, 6.506, 6.246], [5.697, 5.525, 13.325], [4.384, 0.192, 9.294], [9.327, 2.212, 11.07], [5.356, 6.881, 12.615], [5.299, 6.839, 10.991], [3.862, 3.85, 12.439], [3.117, 8.95, 11.036], [9.326, 8.32, 13.135], [1.827, 0.445, 9.991], [1.279, 0.986, 11.437], [8.924, 5.157, 10.789], [1.808, 2.898, 6.03], [3.081, 8.616, 6.89], [9.444, 9.67, 16.975], [2.07, 9.039, 24.606], [9.17, 5.486, 20.934], [5.57, 9.037, 24.602], [5.659, 7.97, 20.59], [0.326, 6.938, 20.552], [2.025, 8.054, 20.775], [3.821, 2.639, 24.168], [2.125, 5.499, 20.93], [3.706, 1.454, 20.461], [9.13, 0.108, 14.441], [10.352, 6.788, 15.325], [3.823, 4.109, 22.777], [7.322, 4.108, 22.786], [9.252, 4.327, 19.23], [2.079, 6.596, 24.551], [0.546, 8.034, 18.569], [0.32, 4.112, 22.79], [7.32, 2.635, 24.173], [1.898, 2.613, 14.459], [9.052, 8.006, 20.43], [9.07, 6.595, 24.558], [3.903, 7.042, 20.458], [0.268, 1.634, 20.442], [2.03, 2.665, 20.77], [1.327, 0.208, 15.609], [5.477, 4.389, 17.326], [2.074, 3.788, 24.598], [7.324, 1.383, 22.587], [1.954, 9.439, 19.29], [3.829, 6.637, 22.592], [0.313, 1.386, 22.592], [7.388, 5.372, 19.053], [5.573, 5.226, 23.074], [0.318, 9.357, 22.792], [7.323, 6.635, 22.595], [9.607, 4.84, 17.171], [3.819, 9.357, 22.785], [9.068, 3.786, 24.606], [0.799, 6.409, 17.108], [3.914, 5.791, 16.693], [3.822, 7.888, 24.179], [2.144, 4.2, 19.345], [0.32, 7.891, 24.186], [9.07, 5.227, 23.082], [2.059, 0.173, 20.938], [5.572, 1.343, 24.538], [7.321, 7.887, 24.182], [3.819, 1.382, 22.586], [9.127, 0.159, 20.939], [7.323, 9.355, 22.788], [5.572, 6.593, 24.552], [9.053, 9.5, 18.964], [0.319, 2.639, 24.176], [8.977, 2.71, 20.455], [5.571, 10.471, 23.069], [0.322, 6.638, 22.6], [9.068, 9.038, 24.61], [2.069, 10.474, 23.075], [5.568, 3.785, 24.599], [7.29, 6.922, 20.401], [5.515, 0.563, 20.915], [0.419, 3.099, 18.972], [3.998, 3.179, 19.401], [2.069, 1.347, 24.543], [9.069, 10.475, 23.076], [7.393, 1.306, 20.457], [2.074, 5.228, 23.076], [3.479, 0.334, 18.764], [9.067, 1.344, 24.549], [6.557, 2.866, 19.528], [5.536, 5.438, 20.89], [6.21, 1.811, 16.528], [4.571, 4.54, 13.542], [4.365, 4.408, 15.144], [9.496, 2.334, 16.36], [1.142, 3.872, 14.11], [5.31, 0.593, 16.441], [2.468, 7.122, 16.395], [3.905, 5.704, 18.89], [6.503, 7.962, 13.026], [1.253, 7.852, 12.734], [5.48, 9.728, 17.261], [3.664, 8.397, 18.868], [6.157, 2.614, 13.849], [0.058, 6.3, 13.551], [7.719, 4.158, 15.559], [0.617, 10.327, 12.292], [5.43, 7.116, 16.804], [7.253, 8.684, 15.671], [7.689, 9.124, 13.875], [9.987, 0.535, 15.931], [4.079, 0.926, 15.528], [7.67, 0.332, 18.805], [6.038, 3.329, 15.513], [7.02, 1.615, 12.992], [2.106, 4.787, 17.312], [0.328, 0.21, 18.97], [10.203, 4.225, 14.615], [5.612, 4.372, 19.168], [0.409, 5.599, 19.086], [2.648, 0.919, 14.43], [4.397, 9.639, 18.358], [2.963, 9.748, 13.545], [0.122, 8.985, 12.659]]}, "structure_after_r2SCAN": {"cell_angstrom": [10.5, 10.5, 30.0], "elements": "O Si O Si O O Si Si O Si O Si O O O O Si O O O O Si Si O O O Si O O O O O Si O O O O Si O O O O Si O O Si Si Si O O O Si O O Si O O O O O O Si Si O O O O O Si Si Si Si O O O O O Hf O Hf O Hf O O O O Hf O O O Hf O O O Hf Hf O O O O O Hf O O O Hf O O O O O Hf Hf Hf Hf Hf Hf O O Hf O O O O Hf Hf O Hf O O Hf O Hf O O O O Hf Hf Hf O O O O O Be O O Be Be O O O O O O O Nb O O O O Nb Nb O O Nb Be O O O Nb O Nb Be O Be", "tags": "110001111000001110101000011001101010100010010100000011001001111111111100121211121111221212211211111221221222122112122122212212122222111122121211111111111111111111111111111111111", "positions_angstrom": [[6.873, 0.096, 13.331], [6.611, 8.38, 16.988], [5.775, 4.204, 5.651], [0.482, 7.724, 6.294], [7.397, 4.171, 7.661], [3.002, 3.406, 9.998], [5.71, 0.922, 9.99], [2.923, 8.472, 12.557], [1.571, 5.201, 13.232], [7.151, 4.893, 6.214], [1.87, 5.605, 8.529], [2.647, 4.184, 8.54], [4.549, 8.046, 6.552], [10.038, 4.964, 7.526], [6.668, 2.216, 9.613], [7.393, 5.324, 10.336], [6.453, 6.552, 9.885], [0.224, 9.252, 5.75], [7.6, 7.716, 9.847], [6.677, 8.81, 7.665], [8.295, 1.935, 12.125], [1.114, 0.074, 6.202], [10.056, 5.0, 5.894], [2.691, 8.866, 8.455], [0.391, 0.531, 7.571], [2.733, 1.565, 12.133], [3.696, 2.74, 11.362], [0.072, 7.45, 7.87], [1.223, 1.496, 5.421], [10.078, 6.019, 9.981], [0.431, 2.309, 11.62], [8.544, 4.627, 5.39], [3.064, 9.852, 9.692], [0.797, 4.043, 5.414], [4.986, 1.712, 11.219], [3.434, 2.932, 5.705], [6.788, 10.188, 9.979], [5.918, 7.465, 7.183], [4.088, 4.281, 7.804], [10.306, 6.548, 5.412], [9.255, 5.565, 12.332], [8.363, 1.619, 7.756], [0.286, 5.98, 8.55], [9.209, 3.643, 10.323], [2.669, 10.062, 6.256], [9.424, 3.903, 15.845], [9.507, 0.617, 8.378], [7.537, 9.067, 9.01], [5.611, 6.534, 8.475], [2.092, 7.518, 6.242], [8.942, 9.605, 8.483], [4.738, 3.371, 6.608], [7.609, 8.184, 18.292], [9.645, 1.086, 9.912], [7.131, 2.637, 8.145], [1.788, 3.089, 7.668], [3.971, 7.366, 13.067], [5.706, 2.26, 7.378], [6.842, 6.506, 6.246], [5.806, 5.494, 13.302], [4.409, 0.189, 9.283], [9.399, 2.222, 11.051], [5.455, 6.86, 12.615], [5.344, 6.818, 10.997], [3.928, 3.85, 12.427], [3.209, 8.92, 11.022], [9.441, 8.31, 13.09], [1.862, 0.412, 10.005], [1.346, 0.984, 11.444], [8.944, 5.156, 10.782], [1.808, 2.898, 6.03], [3.081, 8.616, 6.89], [9.609, 9.703, 16.927], [2.295, 9.118, 24.545], [9.393, 5.544, 20.875], [5.795, 9.116, 24.541], [5.873, 8.031, 20.555], [0.54, 6.99, 20.48], [2.231, 8.12, 20.715], [4.046, 2.718, 24.107], [2.339, 5.564, 20.866], [3.926, 1.504, 20.391], [9.238, 0.118, 14.39], [10.545, 6.781, 15.254], [4.048, 4.188, 22.716], [7.547, 4.186, 22.725], [9.457, 4.375, 19.172], [2.304, 6.675, 24.489], [0.768, 8.071, 18.502], [0.545, 4.191, 22.728], [7.544, 2.714, 24.111], [1.949, 2.604, 14.411], [9.269, 8.06, 20.36], [9.294, 6.674, 24.496], [4.117, 7.11, 20.403], [0.485, 1.684, 20.375], [2.25, 2.716, 20.706], [1.464, 0.166, 15.543], [5.678, 4.437, 17.268], [2.299, 3.866, 24.537], [7.549, 1.461, 22.525], [2.165, 9.487, 19.221], [4.053, 6.716, 22.531], [0.537, 1.465, 22.53], [7.599, 5.441, 18.991], [5.798, 5.305, 23.013], [0.543, 9.436, 22.731], [7.548, 6.714, 22.534], [9.802, 4.856, 17.108], [4.044, 9.436, 22.724], [9.293, 3.865, 24.545], [0.99, 6.444, 17.042], [4.092, 5.829, 16.635], [4.046, 7.967, 24.118], [2.356, 4.248, 19.297], [0.545, 7.969, 24.124], [9.295, 5.306, 23.021], [2.287, 0.232, 20.87], [5.796, 1.422, 24.477], [7.545, 7.966, 24.121], [4.044, 1.461, 22.525], [9.341, 0.222, 20.878], [7.547, 9.433, 22.726], [5.796, 6.672, 24.49], [9.242, 9.56, 18.907], [0.544, 2.718, 24.115], [9.197, 2.763, 20.393], [5.796, 10.55, 23.008], [0.547, 6.717, 22.539], [9.293, 9.117, 24.549], [2.294, 10.553, 23.014], [5.792, 3.864, 24.538], [7.503, 6.99, 20.338], [5.732, 0.631, 20.858], [0.636, 3.148, 18.924], [4.227, 3.243, 19.375], [2.293, 1.426, 24.482], [9.293, 10.554, 23.014], [7.605, 1.375, 20.393], [2.298, 5.307, 23.015], [3.692, 0.398, 18.687], [9.291, 1.423, 24.488], [6.79, 2.954, 19.493], [5.754, 5.506, 20.834], [6.351, 1.832, 16.498], [4.671, 4.52, 13.515], [4.477, 4.398, 15.114], [9.658, 2.351, 16.31], [1.201, 3.845, 13.968], [5.435, 0.63, 16.369], [2.651, 7.155, 16.32], [4.12, 5.763, 18.836], [6.616, 7.932, 13.006], [1.373, 7.856, 12.73], [5.651, 9.764, 17.171], [3.888, 8.45, 18.815], [6.267, 2.611, 13.819], [0.144, 6.28, 13.475], [7.86, 4.166, 15.54], [0.715, 10.35, 12.353], [5.615, 7.15, 16.746], [7.452, 8.689, 15.616], [7.805, 9.122, 13.811], [10.136, 0.551, 15.854], [4.199, 0.98, 15.472], [7.859, 0.386, 18.75], [6.172, 3.343, 15.476], [7.117, 1.6, 12.976], [2.311, 4.829, 17.268], [0.536, 0.253, 18.911], [10.299, 4.239, 14.535], [5.822, 4.447, 19.108], [0.614, 5.639, 19.022], [2.762, 0.935, 14.373], [4.595, 9.694, 18.285], [3.111, 9.754, 13.517], [0.251, 8.982, 12.673]]}, "run_times": ["melt and quench of 2 cells with the learned potential PET-MAD, 64 runs (177 atoms): 2,100 to 5,420 s each on 4 vCPUs (AMD EPYC, Intel Xeon).", "r²SCAN relaxation, 127 runs (177 atoms): 115 to 738 s each on 16 vCPUs (AMD EPYC, Intel Xeon).", "HSE06 single point, 4 runs (177 atoms): 435 to 541 s each on 16 vCPUs (AMD EPYC)."]}